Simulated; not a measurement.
{"formula": "NpO2(NO3)2·3H2O", "space_group": "P-1", "property": "electric field gradients and quadrupole couplings", "method": {"name": "r²SCAN+rVV10", "program": "dft", "known_error": "In our tests on 74 crystals, none a known magnet or with a U, 83 quadrupole couplings lay typically 10% from the measured ones, but small ones can be far off, and in four salts with nearly degenerate d orbitals Fe's Mössbauer splittings were mostly 1.6 to 3 times too large."}, "notes": ["The gradients are for atoms at rest. Vzz is the tensor's principal value of largest size. A coupling is the size of eQVzz/h, for the isotope's tabulated quadrupole moment Q (Stone, IAEA, INDC(NDS)-0833, 2021). A site's number counts its element's sites in the structure's order.", "Spin–orbit coupling is left out, which can move the gradients at and beside Np. In our tests it moved some heavy elements' by next to nothing, and Bi's in Bi₂Se₃ by over half.", "The gradients are those of the magnetic state, whose order, uneven filling of the orbitals or slight distortion can give a site a gradient or an asymmetry that the structure's symmetry forbids. Where it makes a site's atoms differ, the largest is given. An NQR line leaves out the hyperfine field of that order, which would split it.", "Our tests had no ²H, and no ¹⁴N in a molecule. Where water or a CH₃, NH₃ or NH₄ group turns, a measured coupling is an average, and can be far smaller.", "The remaining notes are on the crystal's structure and ground state.", "A partly filled 5f shell has several states in r²SCAN, and a calculation can end in one that is up to 0.1 eV per atom above the lowest, with another gap and another ranking of the magnetic orders.", "The ground state's moments on neptunium are the spins alone, without the orbital moments that spin–orbit coupling brings. The real moments on neptunium, and their order, may be quite different, or they may vanish.", "r²SCAN puts the filled 5f levels of neptunium too high and the empty ones too low, so the real gap may be much wider than r²SCAN's, as it was by 1.5 to 2 eV in our tests of three dioxides.", "With spin–orbit coupling a gap in r²SCAN+rVV10 is usually too narrow, so it needn't be nearer the real one than the gap without.", "r²SCAN+rVV10 can choose the wrong magnetic order, or give one to a crystal that really has none."], "caution": "Some of these results are doubtful; see the notes after them.", "values": {"sites": {"Np1": {"Vzz_1e21_V_per_m2": null}, "Np2": {"Vzz_1e21_V_per_m2": null}, "N1": {"Vzz_1e21_V_per_m2": 0.7, "asymmetry": 0.45, "Vzz_axis": "at 86° to its shortest bond (to O)", "isotope": "14N", "quadrupole_coupling_size_MHz": 0.344, "highest_NQR_line_MHz": 0.297}, "N2": {"Vzz_1e21_V_per_m2": 0.61, "asymmetry": 0.68, "Vzz_axis": "at 83° to its shortest bond (to O)", "isotope": "14N", "quadrupole_coupling_size_MHz": 0.302, "highest_NQR_line_MHz": 0.277}, "H1": {"Vzz_1e21_V_per_m2": 3.84, "asymmetry": 0.13, "isotope": "2H", "quadrupole_coupling_size_MHz": 0.265, "highest_NQR_line_MHz": 0.207}, "H2": {"Vzz_1e21_V_per_m2": 3.03, "asymmetry": 0.14, "isotope": "2H", "quadrupole_coupling_size_MHz": 0.209, "highest_NQR_line_MHz": 0.164}, "H3": {"Vzz_1e21_V_per_m2": 3.78, "asymmetry": 0.11, "isotope": "2H", "quadrupole_coupling_size_MHz": 0.262, "highest_NQR_line_MHz": 0.204}, "H4": {"Vzz_1e21_V_per_m2": 4.05, "asymmetry": 0.09, "isotope": "2H", "quadrupole_coupling_size_MHz": 0.28, "highest_NQR_line_MHz": 0.216}, "H5": {"Vzz_1e21_V_per_m2": 3.07, "asymmetry": 0.15, "isotope": "2H", "quadrupole_coupling_size_MHz": 0.212, "highest_NQR_line_MHz": 0.167}, "H6": {"Vzz_1e21_V_per_m2": 3.93, "asymmetry": 0.1, "isotope": "2H", "quadrupole_coupling_size_MHz": 0.272, "highest_NQR_line_MHz": 0.21}, "O1": {"Vzz_1e21_V_per_m2": 1.9, "asymmetry": 0.5, "isotope": "17O", "quadrupole_coupling_size_MHz": 1.18, "highest_NQR_line_MHz": 0.338}, "O2": {"Vzz_1e21_V_per_m2": 20.7, "asymmetry": 0.47, "isotope": "17O", "quadrupole_coupling_size_MHz": 12.8, "highest_NQR_line_MHz": 3.7}, "O3": {"Vzz_1e21_V_per_m2": 20.9, "asymmetry": 0.46, "isotope": "17O", "quadrupole_coupling_size_MHz": 12.9, "highest_NQR_line_MHz": 3.73}, "O4": {"Vzz_1e21_V_per_m2": 1.61, "asymmetry": 0.56, "isotope": "17O", "quadrupole_coupling_size_MHz": 0.998, "highest_NQR_line_MHz": 0.284}, "O5": {"Vzz_1e21_V_per_m2": -13.1, "asymmetry": 0.74, "isotope": "17O", "quadrupole_coupling_size_MHz": 8.08, "highest_NQR_line_MHz": 2.23}, "O6": {"Vzz_1e21_V_per_m2": -13.7, "asymmetry": 0.68, "isotope": "17O", "quadrupole_coupling_size_MHz": 8.46, "highest_NQR_line_MHz": 2.36}, "O7": {"Vzz_1e21_V_per_m2": 20.7, "asymmetry": 0.44, "isotope": "17O", "quadrupole_coupling_size_MHz": 12.8, "highest_NQR_line_MHz": 3.72}, "O8": {"Vzz_1e21_V_per_m2": 20.6, "asymmetry": 0.56, "isotope": "17O", "quadrupole_coupling_size_MHz": 12.8, "highest_NQR_line_MHz": 3.63}, "O9": {"Vzz_1e21_V_per_m2": -20.4, "asymmetry": 0.86, "isotope": "17O", "quadrupole_coupling_size_MHz": 12.6, "highest_NQR_line_MHz": 3.42}, "O10": {"Vzz_1e21_V_per_m2": -13.1, "asymmetry": 0.88, "isotope": "17O", "quadrupole_coupling_size_MHz": 8.14, "highest_NQR_line_MHz": 2.19}, "O11": {"Vzz_1e21_V_per_m2": 19.7, "asymmetry": 0.99, "isotope": "17O", "quadrupole_coupling_size_MHz": 12.2, "highest_NQR_line_MHz": 3.23}}}, "structure": {"cell": {"a": 6.855, "b": 6.982, "c": 9.605, "alpha": 83.02, "beta": 83.41, "gamma": 65.01}, "sites": [["Np", "1a", 0, 0, 0], ["Np", "1g", 0, 0.5, 0.5], ["N", "2i", 0.2598, 0.2262, 0.0483], ["N", "2i", 0.3307, 0.1139, 0.3907], ["H", "2i", 0.2023, 0.8188, 0.4483], ["H", "2i", 0.2903, 0.7413, 0.7698], ["H", "2i", 0.3013, 0.9619, 0.7397], ["H", "2i", 0.3473, 0.3938, 0.7732], ["H", "2i", 0.3693, 0.6169, 0.3743], ["H", "2i", 0.4734, 0.5862, 0.154], ["O", "2i", 0.097, 0.407, 0.6678], ["O", "2i", 0.1126, 0.2113, 0.1368], ["O", "2i", 0.1526, 0.116, 0.4465], ["O", "2i", 0.1851, 0.7691, 0.085], ["O", "2i", 0.2043, 0.8954, 0.7759], ["O", "2i", 0.2486, 0.6668, 0.4472], ["O", "2i", 0.2819, 0.14, 0.9344], ["O", "2i", 0.3552, 0.2831, 0.3912], ["O", "2i", 0.3706, 0.3138, 0.0705], ["O", "2i", 0.4373, 0.471, 0.7666], ["O", "2i", 0.471, 0.957, 0.3405]], "relaxed_in": "r²SCAN+rVV10", "starting_structure": "a calculated one from the Open Quantum Materials Database"}, "ground_state": {"method": "r²SCAN+rVV10", "program": "dft", "energy_above_hull_meV_per_atom": 0, "magnetic_order": "ferromagnetic", "kind_of_order_is_decided_in_this_method": false}, "notes_on_the_results": {"notes": ["In 10²¹ V/m², Vzz comes out as +109 (asymmetry 0.16) at Np1 and +138 (asymmetry 0.23) at Np2. That isn't given as a value, since the f shell may be partly filled, and this calculation can't be relied on for which of its orbitals are filled.", "By Löwdin's projections, N1's p orbital along the axis of Vzz holds 0.98 electrons, and the two across it 1.07 each on average; N2's p orbital along the axis of Vzz holds 0.98 electrons, and the two across it 1.07 each on average. These counts move charge from anions to cations, so they compare only between sites with like neighbours, and to about 0.03 electron. In our tests an imbalance of under 0.2 electron followed the gradient poorly.", "Where the asymmetry is near 1, Vzz's sign and axis say little.", "The remaining notes are on the crystal's structure and ground state.", "The magnetic order is undecided, since the lowest states are too close to rank with confidence."]}, "run_times": {"this_property": ["r²SCAN+rVV10 single point with electric field gradients (40 atoms, 144 k-points, spin-polarised): 2.6 min on 16 vCPUs (AMD EPYC).", "r²SCAN+rVV10 single point (40 atoms, 144 k-points, spin-polarised): 8.6 min on 16 vCPUs (Intel Xeon).", "Together these used 3.0 vCPU-hours."]}}